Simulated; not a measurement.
{"formula": "Mg2InBi2", "space_group": "P4/mbm", "property": "plasma frequency and Fermi velocity", "method": {"name": "r²SCAN+rVV10", "program": "The DFT code and BoltzTraP2 26.3.1", "known_error": "In our tests on 28 metals, its plasma frequencies missed the measured ones by 13% in the median and were mostly too high, most of all in the magnets Fe and FeSn, at 1.7 and 2.6 times the measured."}, "notes": ["BoltzTraP2 interpolated the bands from 1332 irreducible k-points. The sums over the Fermi surface are at 300 K, without spin–orbit coupling. The plasma frequency is Drude's, unscreened. All electrons are taken to have one mean free path λ, which isn't calculated. Correlations that make electrons heavier are left out."], "structure": {"cell": {"a": 8.776, "c": 3.498}, "sites": [["Mg", "4g", 0.1314, 0.6314, 0], ["In", "2a", 0, 0, 0], ["Bi", "4h", 0.3346, 0.8346, 0.5]], "relaxed_in": "r²SCAN+rVV10", "starting_structure": "a calculated one from the Alexandria database"}, "values": {"plasma_frequency_eV": 5.11, "rms_fermi_velocity_1e5_m_per_s": 8.69, "resistivity_times_mean_free_path_1e-16_ohm_m2": 18.6, "lowest_plasma_frequency_eV": 3.26, "highest_plasma_frequency_eV": 7.55, "resistivity_times_mean_free_path_along_best_axis_1e-16_ohm_m2": 9.95, "resistivity_times_mean_free_path_along_worst_axis_1e-16_ohm_m2": 33.0}, "ground_state": {"method": "r²SCAN+rVV10", "program": "dft", "energy_above_hull_meV_per_atom": 148, "magnetic_order": "none"}, "notes_on_the_results": {"notes": ["The plasma frequency is 3.26 eV in the ab plane and 7.55 along c, with a root mean square of 5.11. On their own k-mesh, these sums have 0.36 states per eV and atom at the Fermi level.", "The resistivity times λ is 33.0 × 10⁻¹⁶ Ω m² in the ab plane and 9.95 along c, with a harmonic mean of 18.6."]}, "run_times": {"this_property": ["r²SCAN+rVV10 single point with band energies, 9 runs (10 atoms, 192 k-points): from 11 s (bands at 320 k-points) to 40 s (bands at 1,332 k-points) on 16 vCPUs, summing to 2.7 min.", "BoltzTraP2, band interpolation and Boltzmann transport, 5 runs (10 atoms, 9 bands): from 7 s (45 irreducible k-points) to 24 s (1,332 irreducible k-points) on 4 vCPUs (AMD EPYC), summing to 56 s.", "Together these used 47 vCPU-minutes."]}}